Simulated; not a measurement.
{"formula": "FrAmS2", "space_group": "R-3m", "property": "optical response and colour of a metal", "method": {"name": "r²SCAN+rVV10", "program": "dft", "known_error": "In our tests on 21 metals, its reflectance near 633 nm missed the measured one by 4 percentage points in the median, but by 19 to 28 in copper, TiN and AuAl₂, and in an earlier test by 38 in VN."}, "notes": ["The spectrum is that of independent particles, without local fields or spin–orbit coupling. The free electrons' damping isn't calculated, but taken as 0.1 eV. The transitions between bands are smeared by 0.1 eV, and their lifetimes, which would smooth peaks and dips, are left out.", "A reflectance is a flat surface's at normal incidence, and the colour is that of its mirror reflection in daylight. They and ε are means over polarisations. The film is free-standing and has that mean ε, and the sunlight is AM1.5G. The sphere is far smaller than the wavelength, and a value for a range is a mean over photon energy. The dip is the lowest clear local minimum from 390 to 750 nm, and its place is only rough.", "These are the figures of the magnetic order that is given, and can change much with that order. The plasma energy and colour can be far off if the moments are false. Correlation, which makes the electrons of a narrow f band heavier, is left out, so the real plasma energies are probably lower. r²SCAN+rVV10 misplaces the f levels of Am, so the transitions from or to them are unreliable.", "The lowest plasmon is taken as the first energy at which ε₁ rises through zero with an ε₂ under 2, or under 5 if that zero is sharp. The strongest peak of energy loss can lie far higher. Over 8 eV ε₁ often grazes zero, so the plasmon can be many eV wide, and another zero could have counted. Its energy hasn't been tested against measurement.", "The remaining notes are on the crystal's structure and ground state.", "Nearly all the compounds of Am and Fr from which the hull is built are copies of like elements' compounds, so a missing competing phase is likelier than usual.", "A partly filled 5f shell has several states in r²SCAN, and a calculation can end in one that is up to 0.1 eV per atom above the lowest, with another gap and another ranking of the magnetic orders. In our tests, r²SCAN's volumes for metals with moments on americium ran from 4 to 15% too large. In our tests against measurement, r²SCAN bound trivalent americium too weakly, by about 0.8 eV for each Am atom, and tetravalent by 0.4. So it can make americium divalent where it really isn't.", "The ground state's moments on americium are the spins alone, without the orbital moments that spin–orbit coupling brings. In trivalent americium, the usual kind, the orbital moment cancels the spin, so americium may really have no moment.", "DFT can miss strong correlation in the 5f bands of americium, so the real states at the Fermi level may be quite different.", "r²SCAN+rVV10 can give a metal moments that are too large, or that the real one lacks, and can choose the wrong order."], "caution": "The crystal's structure or ground state is in some doubt; see the notes after the results.", "values": {"unscreened_plasma_energy_of_free_electrons_eV": 1.25, "least_unscreened_plasma_energy_over_polarisations_eV": 0.35, "polarisation_of_plasmon_and_onset": "across c", "lowest_plasmon_eV": 18.36, "interband_onset_eV": null, "reflectance_percent": {"450 nm": 18, "550 nm": 21, "633 nm": 21, "650 nm": 20}, "permittivity_at_633_nm": {"ε1": 6.9, "ε2": 1.4}, "dip_in_reflectance": {"wavelength_nm": 400, "reflectance_percent": 17}, "interband_ε2": {"0.5 eV": 1.7, "0.75 eV": 3.7, "1 eV": 0.67, "1.25 eV": 0.49, "1.5 eV": 0.2, "2 eV": 1.8, "3 eV": 1.9, "5 eV": 4.4}, "colour_CIELAB": {"L*": 53, "a*": 0, "b*": 5, "C*": 5}, "sunlight_absorbed_by_an_opaque_piece_percent": 82, "daylight_through_a_10_nm_film_percent": 73, "width_of_hyperbolic_range_eV": 0.13, "absorption_of_a_small_sphere_in_water_um2_per_um3": {"400 to 700 nm": 6.6, "700 to 1350 nm": 1.5}, "mean_interband_ε2_from_800_to_2500_nm": 1.6}, "structure": {"cell": {"a": 4.199, "c": 24.249}, "sites": [["Fr", "3a", 0, 0, 0], ["Am", "3b", 0, 0, 0.5], ["S", "6c", 0, 0, 0.2258]], "relaxed_in": "r²SCAN+rVV10", "starting_structure": "a guess, made by putting other elements into another crystal's structure, with its cell estimated from like compounds, by learned potentials and a fit to DFT's volumes"}, "ground_state": {"method": "r²SCAN+rVV10", "program": "dft", "energy_above_hull_meV_per_atom": 0, "magnetic_order": "ferromagnetic", "kind_of_order_is_decided_in_this_method": false}, "notes_on_the_results": {"notes": ["The free electrons' plasma energy is 1.25 eV (1.5 across c and 0.3 along c). The plasmon is given for light polarised across c, where the crystal conducts best. That polarisation's ε₁ first rises through zero at 0.48 eV, but with an ε₂ of 3.7 that is too damped to count as a plasmon. With such a loss a zero counts only if its width is under a fifth of its energy, and this one's width is 0.13 eV, which depends on the assumed damping. The lowest zero that is sharp, or has little loss, is the plasmon at 18.36 eV.", "Up to 8 eV, the mean ε₂ of the transitions between bands has local peaks of 4.5 at 0.7 eV, 2.6 at 2.3 eV, 3.8 at 3.9 eV and 5.1 at 5.2 eV. For light polarised across c, the ε₂ of the transitions between bands is already over 1 at 0.3 eV, the lowest energy that is looked at, so no onset is given. But it falls under 1 higher up. Counting only energies below 5 eV, it stays there longest from 1.00 eV, and that stretch ends at 1.74 eV. A clear window, in which it stays under 1 just above the plasmon, is looked for only where the plasmon lies under 5 eV.", "At 633 nm, depending on the polarisation, it reflects 22% across c and 18% along c, a contrast of 4 points.", "Between 0.5 and 5 eV, a small sphere of it in water absorbs with its most prominent peak at 0.86 eV, where its cross-section for each volume is 8.8 μm² per μm³ and ε is 0.07 + 3.4i for the polarisation that absorbs most. By 5 eV that cross-section has risen further, to 23. The sphere's plasmon needs ε₁ near −3.5 and a small ε₂.", "From 0.3 eV, the lowest energy that is looked at, to 0.43 eV the crystal is hyperbolic: ε₁ is negative for one polarisation and positive for another, and in both larger in size than ε₂. The loss matters least at 0.36 eV, where ε is −11 + 5.5i across c and 5.0 + 0.27i along c. Its upper end is set by the negative ε₁, and just beyond it ε is −2.9 + 3.4i across c.", "The remaining notes are on the crystal's structure and ground state.", "The magnetic order is undecided, since the lowest states are too close to rank with confidence."]}, "run_times": {"this_property": ["r²SCAN+rVV10 single point with independent-particle optics (4 atoms, 2,048 k-points, 46 empty bands, k·p interpolation between the k-points, spin-polarised): 10 min on 16 vCPUs (Intel Xeon)."]}}